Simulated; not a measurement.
{"formula": "Tl2Re3S6", "space_group": "C2/c", "property": "orbital make-up of the electronic states", "method": {"name": "r²SCAN, with Löwdin's projections of the states", "program": "our DFT code", "known_error": "In our tests on 61 crystals, our DFT code and VASP agreed within 0.05 eV on a centre and 1 point on a share nine times in ten, but another choice of orbitals often changes a share by 10 to 60% of itself, and typically moves a centre by 0.1 eV, or by 0.3 for an early metal's d and 0.7 for a metal's p."}, "notes": ["Our DFT code projects the states on free atoms' orbitals, made orthogonal by Löwdin's method, and our own script averages over energy, so counts and shares are approximate.", "A shell's centre is the mean energy of the middle 80% of its filled states, over all its element's atoms, and its marks are the means around their 10% and 90% points. Its count includes its share of the bonds, so a formally empty shell has one too.", "Energies are from the valence-band top, and states are counted down to −12 eV, or −17 for Tl 6s, Tl 6p and S 3p. A shell may have gaps between its marks, so its centre is a mean and needn't be a level. Weight in a distant band can pull a mark far out, and the centre too.", "The shares of the highest filled and the lowest empty state are means over any states that are degenerate with them. Those within 0.3 eV can differ, since a flatter band nearby can outweigh that state.", "The rest of the states lies in shells that aren't named, such as most elements' outer s, or in no orbital, as between the atoms. Most metals' empty p shells aren't projected on, so their neighbours' counts and shares take in part of that weight.", "These states are calculated without spin–orbit coupling, which would split Re 5d and Tl 6p.", "The remaining notes are on the crystal's structure and ground state.", "The gap in r²SCAN is typically 20 to 30% too narrow, by our tests.", "With spin–orbit coupling a gap in r²SCAN is usually too narrow, so it needn't be nearer the real one than the gap without."], "caution": "The crystal's structure or ground state is in some doubt; see the notes after the results.", "values": {"filled_shells": {"Tl 6s": {"electrons_per_atom": 1.9, "centre_eV": -4.75, "lower_mark_eV": -6.9, "upper_mark_eV": -1.7}, "Tl 6p": {"electrons_per_atom": 0.9, "centre_eV": null, "lower_mark_eV": null, "upper_mark_eV": -0.9}, "Re 5d": {"electrons_per_atom": 5.5, "centre_eV": -3.48, "lower_mark_eV": -6.4, "upper_mark_eV": -1.0}, "S 3p": {"electrons_per_atom": 4.4, "centre_eV": -3.48, "lower_mark_eV": -6.3, "upper_mark_eV": -0.9}}, "shares_within_0.3_eV_of_the_valence_band_top_percent": {"S 3p": 69, "Re 5d": 20, "Tl 6s": 5, "Tl 6p": 4, "the rest": 2}, "shares_within_0.3_eV_of_the_conduction_band_bottom_percent": {"Re 5d": 45, "Tl 6p": 28, "S 3p": 17, "Tl 6s": 1, "the rest": 9}, "shares_of_the_highest_filled_state_percent": {"S 3p": 66, "Re 5d": 19, "Tl 6s": 9, "Tl 6p": 4, "the rest": 2}, "shares_of_the_lowest_empty_state_percent": {"Tl 6p": 43, "Re 5d": 37, "S 3p": 12, "Tl 6s": 1, "the rest": 7}}, "structure": {"cell": {"a": 16.83, "b": 9.721, "c": 11.889, "beta": 90.39}, "sites": [["Tl", "4e", 0, 0.09, 0.25], ["Tl", "4e", 0, 0.7008, 0.25], ["Tl", "8f", 0.1089, 0.2458, 0.4879], ["Re", "8f", 0.158, 0.3484, 0.0215], ["Re", "8f", 0.2073, 0.1726, 0.8709], ["Re", "8f", 0.209, 0.1076, 0.085], ["S", "8f", 0.0342, 0.4732, 0.0718], ["S", "8f", 0.0865, 0.1374, 0.978], ["S", "8f", 0.1471, 0.0788, 0.6969], ["S", "8f", 0.1636, 0.4023, 0.825], ["S", "8f", 0.1675, 0.2817, 0.2159], ["S", "8f", 0.2424, 0.4556, 0.5606]], "relaxed_in": "r²SCAN", "starting_structure": "a calculated one from the Materials Project"}, "ground_state": {"method": "r²SCAN", "program": "our DFT code", "energy_above_hull_meV_per_atom": 0, "magnetic_order": "none"}, "notes_on_the_results": {"notes": ["Part of Tl 6p lies far down, among the s bands, which pull its lower mark down to −13.8 eV, and can pull its centre too, which comes out at −5.33 eV, so neither is given as a value.", "The remaining notes are on the crystal's structure and ground state.", "The ground state's band edges weren't searched for again with spin–orbit coupling, so its gap with that may be too wide."]}, "run_times": {"this_property": ["Our DFT code, r²SCAN single point with density of states (44 atoms, 3×3×3 k-mesh, 245-point k-mesh for the density of states): 3.7 min on 16 vCPUs (AMD EPYC)."]}}